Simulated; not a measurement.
{"formula": "Mg5Se4S", "space_group": "Immm", "property": "point defect", "of": {"defect": "Se vacancy", "site": ["Se", "4j", 0.5, 0, 0.302]}, "method": {"name": "DD-RSH-CAM supercell at one k-point, with the atoms held where r²SCAN left them after a search in PBEsol, and corrected for its size", "program": "VASP 6.6.1, with our DFT code for the band gap and the permittivities, and pydefect 0.10.1 for the correction", "known_error": "Seven anion vacancies' levels were 0.2 eV from measured ones on average."}, "notes": ["The remaining notes are on the crystal's structure and ground state.", "The gap in r²SCAN is typically 20 to 30% too narrow, by our tests."], "caution": "Some of these results are doubtful; see the notes after them.", "structure": {"cell": {"a": 3.83, "b": 5.422, "c": 19.167}, "sites": [["Mg", "2a", 0, 0, 0], ["Mg", "4i", 0, 0, 0.2016], ["Mg", "4i", 0, 0, 0.4055], ["Se", "4j", 0.5, 0, 0.0991], ["Se", "4j", 0.5, 0, 0.302], ["S", "2d", 0.5, 0, 0.5]], "relaxed_in": "r²SCAN", "starting_structure": "a calculated one from the Alexandria database"}, "values": {"host_band_gap_eV": 3.15, "stable_charges": [2, 1, 0], "further_charges_may_be_stable": true, "transition_levels": [{"charges": "+2/+1", "above_valence_band_eV": 2.33, "below_conduction_band_eV": 0.82}, {"charges": "+1/0", "above_valence_band_eV": 2.49, "below_conduction_band_eV": 0.66}]}, "ground_state": {"method": "r²SCAN", "program": "our DFT code", "energy_above_hull_meV_per_atom": 17, "magnetic_order": "none"}, "notes_on_the_results": {"notes": ["Charges from +2 to 0 were calculated, in a supercell of 60 atoms whose images lie 11.5 Å apart. There, at one mean-value k-point, away from Γ, VASP relaxed eight defect structures with PBEsol, and then, with r²SCAN, the best at each charge that the defect held. A relaxation stops, often at its first step in the second functional, once it is predicted to gain under 4 meV more in the first or 8 meV in the second, and that gain is counted. One that runs out of steps may have up to 50 meV left. The size correction (after Kumagai and Oba) uses a static permittivity of 16.7 to 18.6 by axis. Of two sites it is on the one that is lowest at a charge of +2, by 0.17 eV in PBEsol. Its other charges were started only there, and on another site its levels may differ.", "VASP then ran DD-RSH-CAM on three of the defect's structures and on the perfect cell, with the atoms held. Those are the states that were stable in r²SCAN or might become so, and the hybrid hasn't tested any other charge. The valence-band top is the perfect cell's highest level, moved by r²SCAN's step from its k-point to the true top, and the gap of 3.1 eV is DD-RSH-CAM's by our DFT code. DD-RSH-CAM's share of exact exchange falls from 100% at short range to 18% at long range, which is the inverse of the crystal's electronic permittivity, and is half way between at 0.4 Å.", "As the Fermi level rises through the gap, the defect's charge goes from +2 to +1, then 0. (+2/+1) lies 2.33 eV above the valence-band top and 0.82 eV below the conduction-band bottom. (+1/0) lies 2.49 eV above the valence-band top and 0.66 eV below the conduction-band bottom. No negative state was found to be stable in the gap.", "Counting from the valence-band top, the study from r²SCAN's energies, in HSE06's gap of 2.7 eV, has (+2/+1) at 2.00 eV; (+1/0) at 2.22 eV. That puts (+2/+1) 0.69 eV and (+1/0) 0.48 eV below HSE06's conduction-band bottom.", "At a charge of +2, its 6 nearest Mg (at first 2.71 to 2.76 Å away) move about 0.25 Å outwards. At a charge of +1, with one unpaired electron, its 6 nearest Mg (at first 2.71 to 2.76 Å away) move about 0.1 Å outwards. At a charge of 0, its 6 nearest Mg (at first 2.71 to 2.76 Å away) move about 0.1 Å inwards.", "No run was made at a negative charge, since the search stops where PBEsol shows no level of the defect's own for more electrons, so such a state isn't ruled out.", "The charge +1 is stable by only 0.08 eV, which is within this method's error, so it may not be stable at all."]}, "run_times": {"this_property": ["Our DFT code, r²SCAN DFPT permittivity and Born charges with their ground state (10 atoms, 80 k-points, further k-points of its own for the field's response): 18 s on 16 vCPUs (AMD EPYC).", "Our DFT code, RPA@r²SCAN dielectric matrix at one q-point with its ground state (10 atoms, 9 k-points, 830 empty bands, 150 eV screening cutoff): 24 s on 16 vCPUs (AMD EPYC).", "Our DFT code, DD-RSH-CAM single point (10 atoms, 64 k-points): 58 s on 16 vCPUs (AMD EPYC).", "Our DFT code, DD-RSH-CAM's screened stand-in single point with band energies (10 atoms, 64 k-points, bands at 1 k-point): 81 s on 16 vCPUs (AMD EPYC).", "Our DFT code, r²SCAN single point (10 atoms, 48 k-points): 8 s on 4 vCPUs (AMD EPYC).", "Our DFT code, HSE06 single point with band energies (10 atoms, 64 k-points, bands at 1 k-point): 61 s on 16 vCPUs (AMD EPYC).", "Our DFT code, r²SCAN single point with band energies (10 atoms, 144 k-points, bands at 4 k-points): 11 s on 4 vCPUs (AMD EPYC).", "Our DFT code, r²SCAN DFPT Γ-point phonons, permittivity and Born charges with their ground state (10 atoms, 80 k-points, further k-points of its own for the field's response): 34 s on 16 vCPUs (AMD EPYC).", "pydefect, finite-size charge corrections, 9 runs: 2 to 3 s each on 4 vCPUs (AMD EPYC), summing to 22 s.", "Its runs, timed or not, include those on the perfect crystal, and the semilocal search for the defect's structures."]}}